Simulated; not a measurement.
{"formula": "Tl2InGaBr4", "space_group": "P2/m", "property": "relaxed structure and formation energy", "method": {"name": "r²SCAN+rVV10", "program": "our DFT code"}, "notes": ["A learned potential took the relaxation's first steps, and DFT finished it. No distortion of lower symmetry was looked for, except any that an order of spins or orbitals brings, so the crystal may be unstable against one.", "The values with spin–orbit coupling rest on a further run, with no atom moved. All the others leave it out. In our tests on six compounds, our DFT code and VASP differed by 0.01 eV per atom on average in the coupling's effect on the formation energy.", "The hull is built from a list of measured and predicted phases of these elements, in the same method. Most of those were relaxed by a learned potential and then loosely by DFT, which in a few left the potential's cell as it was.", "Without spin–orbit coupling, which lowers free atoms of Tl, Pb, Bi and Po, the cohesive energy is too high.", "A label such as Tl1 counts that element's sites, in the structure's order.", "The formation energy is relative to hcp Tl, fcc In, α-Ga and solid Br₂.", "Our list of phases has no other structure of this formula, so none was compared.", "Without spin–orbit coupling, the gap in r²SCAN+rVV10 of a halide of Tl or Pb is typically about 10% too narrow.", "With spin–orbit coupling a gap in r²SCAN+rVV10 is usually too narrow, so it needn't be nearer the real one than the gap without."], "values": {"formation_energy_eV_per_atom": -0.736, "energy_above_hull_meV_per_atom": 101, "cohesive_energy_eV_per_atom": 2.77, "band_gap_eV": 1.43, "gap_is_direct": true, "least_direct_gap_eV": 1.43, "density_g_per_cm3": 5.54, "volume_Å3_per_atom": 34.23, "magnetic_order": "none", "formation_energy_with_spin_orbit_eV_per_atom": -0.691, "band_gap_with_spin_orbit_eV": 1.31, "least_direct_gap_with_spin_orbit_eV": 1.31, "dimensions_of_bonding": 3, "is_polar": false, "nearest_neighbours_Å": {"Ga–Br": 3.16, "In–Br": 3.24, "Tl–Br": 3.26}, "neighbours": {"Tl1": "6 Br (4 at 3.33 and 2 at 3.34 Å) [TlBr₆ octahedron]", "Tl2": "6 Br at 3.26 Å [TlBr₆ octahedron]", "In": "6 Br at 3.24 Å [InBr₆ octahedron, angles 87 to 93°]", "Ga": "6 Br (2 at 3.16 and 4 at 3.17 Å) [GaBr₆ octahedron]", "Br1": "1 Ga at 3.16 Å, 2 In at 3.24 Å and 3 Tl (2 at 3.26 and 1 at 3.34 Å)", "Br2": "2 Ga at 3.17 Å, 1 In at 3.24 Å and 3 Tl (1 at 3.26 and 2 at 3.33 Å)"}, "lowest_mixture_of_other_formulas": [{"formula": "TlBr", "space_group": "Pm-3m", "share_of_atoms": 0.375, "formation_energy_eV_per_atom": -0.954, "structure_is_from": "the Materials Project"}, {"formula": "TlGaBr3", "space_group": "P2_1/c", "share_of_atoms": 0.312, "formation_energy_eV_per_atom": -0.938, "structure_is_from": "Alexandria"}, {"formula": "InBr", "space_group": "Cmcm", "share_of_atoms": 0.25, "formation_energy_eV_per_atom": -0.741, "structure_is_from": "the Materials Project"}, {"formula": "Ga", "share_of_atoms": 0.062}], "energy_above_that_mixture_meV_per_atom": 101}, "structure": {"cell": {"a": 7.932, "b": 4.586, "c": 7.981, "beta": 109.39}, "sites": [["Tl", "1a", 0, 0, 0], ["Tl", "1f", 0, 0.5, 0.5], ["In", "1e", 0.5, 0.5, 0], ["Ga", "1g", 0.5, 0, 0.5], ["Br", "2m", 0.2587, 0, 0.745], ["Br", "2n", 0.2636, 0.5, 0.2618]], "relaxed_in": "r²SCAN+rVV10", "before_relaxation": {"source": "a calculated one from the Alexandria database", "space_group": "P2/m", "cell": {"a": 8.112, "b": 4.682, "c": 8.127, "beta": 109.41}, "sites": [["Tl", "1a", 0, 0, 0], ["Tl", "1f", 0, 0.5, 0.5], ["In", "1e", 0.5, 0.5, 0], ["Ga", "1g", 0.5, 0, 0.5], ["Br", "2m", 0.2587, 0, 0.7458], ["Br", "2n", 0.2638, 0.5, 0.2619]]}}, "notes_on_the_results": {"notes": ["Through its 6 Br, Tl1 shares edges with 6 Tl, 4 In and 2 Ga, and corners with 6 Ga. Through its 6 Br, Tl2 shares edges with 6 Tl, 2 In and 4 Ga, and corners with 6 In. Through its 6 Br, In shares edges with 6 Tl, 2 In and 4 Ga, and corners with 6 Tl. Through its 6 Br, Ga shares edges with 6 Tl, 4 In and 2 Ga, and corners with 6 Tl.", "No moments survive from a start with parallel spins.", "The band gap is direct, at the zone-boundary point k = (0.5, 0.5, −0.5). Here k is in the reciprocal axes of the conventional cell."], "on_the_method": {"known_error": "On compounds with a large volume per atom in our tests, it missed measured formation enthalpies by 0.06 eV per atom and volumes by 1.7% on average. Its competing phases and elements may have used any of our builds. Put on one zero, their energies agreed within 0.13 meV per atom in nine of ten, but about one magnetic run in fifty ended in another state."}}, "run_times": {"relaxation_and_ground_state": ["The learned potential PET-MAD, first guess at the structure, which DFT may not use (8 atoms): 10 s on 4 vCPUs (Intel Xeon).", "Our DFT code, r²SCAN+rVV10 single point, 2 runs (8 atoms, 32 k-points): 8 s and 9 s (spin-polarised) on 4 vCPUs (Intel Xeon).", "Our DFT code, r²SCAN+rVV10 relaxation (8 atoms, 32 k-points, 6 steps): 18 s on 4 vCPUs (Intel Xeon).", "Our DFT code, r²SCAN+rVV10 relaxation (8 atoms, 128 k-points, 4 steps): 9 s on 16 vCPUs (Intel Xeon).", "Our DFT code, r²SCAN+rVV10 single point with band energies (8 atoms, 32 k-points, bands at 100 k-points): 5 s on 16 vCPUs (Intel Xeon).", "Our DFT code, r²SCAN+rVV10 single point with band energies (8 atoms, 32 k-points, bands at 22 k-points): 8 s on 4 vCPUs (Intel Xeon).", "Our DFT code, r²SCAN+rVV10+SOC single point with band energies, 2 runs (8 atoms, 32 k-points): 5 s (bands at 10 k-points) and 11 s (with a search for the band edges over many further k-points) on 16 vCPUs (Intel Xeon).", "Together these used 12 vCPU-minutes."]}}